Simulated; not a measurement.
{"formula": "BaCaRhGa", "space_group": "R3m", "property": "electric field gradients and quadrupole couplings", "method": {"name": "r²SCAN+rVV10", "program": "dft", "known_error": "In our tests on 74 crystals, 83 quadrupole couplings of various elements lay typically 10% from the measured ones, and within 25% four times in five, though small ones can be far off."}, "notes": ["The gradients are for atoms at rest. Vzz is the tensor's principal value of largest size. A coupling is the size of eQVzz/h, for the isotope's tabulated quadrupole moment Q (Stone, IAEA, INDC(NDS)-0833, 2021)."], "caution": "Some of these results are doubtful; see the notes after them.", "values": {"sites": {"Ba": {"Vzz_1e21_V_per_m2": -9.14, "asymmetry": 0.0, "isotope": "137Ba", "quadrupole_coupling_size_MHz": 52.2, "highest_NQR_line_MHz": 26.1}, "Ca": {"Vzz_1e21_V_per_m2": 0.33, "asymmetry": 0.0, "isotope": "43Ca", "quadrupole_coupling_size_MHz": 0.329, "highest_NQR_line_MHz": 0.07}, "Rh": {"Vzz_1e21_V_per_m2": 4.98, "asymmetry": 0.0}, "Ga": {"Vzz_1e21_V_per_m2": 10.7, "asymmetry": 0.0, "Vzz_axis": "along c", "isotope": "69Ga", "quadrupole_coupling_size_MHz": 44.4, "highest_NQR_line_MHz": 22.2}}}, "structure": {"cell": {"a": 4.295, "c": 24.034}, "sites": [["Ba", "3a", 0, 0, 0], ["Ca", "3a", 0, 0, 0.1707], ["Rh", "3a", 0, 0, 0.4262], ["Ga", "3a", 0, 0, 0.7618]], "relaxed_in": "r²SCAN+rVV10", "starting_structure": "a calculated one from the Alexandria database"}, "ground_state": {"method": "r²SCAN+rVV10", "program": "dft", "energy_above_hull_meV_per_atom": 81, "magnetic_order": "none"}, "notes_on_the_results": {"notes": ["By Löwdin's projections, Ga's p orbital along the axis of Vzz holds 0.75 electrons, and the two across it 0.77 each on average. These counts move charge from anions to cations, so they compare only between sites with like neighbours, and to about 0.03 electron. In our tests an imbalance of under 0.2 electron followed the gradient poorly.", "At Ba, Ca and Rh, a coarser mesh of k-points may change the gradient by up to a quarter, or by 0.04 × 10²¹ V/m² where it is small."]}, "run_times": {"this_property": ["r²SCAN+rVV10 single point with electric field gradients, 2 runs (4 atoms): 15 s (3,200 k-points) and 29 s (8,788 k-points) on 16 vCPUs.", "r²SCAN+rVV10 single point (4 atoms, 2,048 k-points): 27 s on 4 vCPUs (AMD EPYC).", "Together these used 14 vCPU-minutes."]}}